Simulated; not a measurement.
{"property": "hyperfine couplings of a paramagnetic defect, as ESR and ENDOR would see them", "host": "hafnon, HfSiO₄", "formula": "HfSiO4", "defect": "Al on a site of Si next to Y on a site of Hf", "symbol": "Al_Si–Y_Hf", "charge": -1, "spin_S": "1/2", "method": "Every coupling is calculated by DFT, and not measured, in the plane-wave PAW program VASP 6.6.1 (a patched build), with the tensors as in Szász, Hornos, Marsman and Gali (Phys. Rev. B 88, 075202). Each is under its method's name: the screened hybrid HSE06; DD-PBE0, an unscreened hybrid with a share of 1/ε∞ = 0.269 of exact exchange (with ε∞ from r²SCAN in our DFT code); the meta-GGA r²SCAN; or the GGA PBEsol. With less exact exchange a trapped carrier tends to spread further. The cell has 180 sites, on r²SCAN's lattice from our DFT code, with the Γ point alone, a cutoff of 400 eV and the PAW files Al_GW, Hf_sv, O, Si_GW and Y_sv. The starting structure and the spin came from an earlier search over sites, shapes and spins, in r²SCAN and HSE06 in our DFT code. HSE06 relaxed it at that spin, aiming at forces under 0.05 eV/Å. Each method was then made self-consistent at that one structure and spin, from HSE06's orbitals. The contact term includes VASP's perturbative term for the core's polarisation at O, which VASP finds with a GGA's potential in every method. It leaves out the frozen core's polarisation at Al, Hf, Si and Y. No quadrupole coupling is given for Hf, as the field gradient there depends too much on the PAW file or on spin–orbit coupling. The calculation is scalar-relativistic, with no spin–orbit coupling, and so has no g shift and no orbital term. It has no vibrations either. Nuclear spins, moments and abundances are from EasySpin's table, after Stone (IAEA INDC(NDS)-0658 and 0650).", "lab_check": "For nuclei other than transition-metal guests' own, the method passed its check against 73 measured couplings of 45 centres: HSE06's median error in a coupling's size was 7%, with 65 within 30%. DD-PBE0's was 7%, r²SCAN's 10% and PBEsol's 19%. HSE06's median error in 16 measured quadrupole couplings' sizes was 8%, and 58 of 71 centres had the point group of their source's model. Signs weren't checked, and many of the measured values were read from abstracts or from others' tables. Another 8 measured centres have no finished calculation.", "known_error": "In tests in HSE06 on a few centres, the largest coupling of the atom with the most spin changed by up to 7% in a cell twice as large (5 centres, in SiC, AlN, Si₃N₄ and HfO₂), by up to 3% with a higher cutoff and finer grids (9 centres), and by under 1% when relaxed further (10). In the first two of those tests, weaker couplings changed by up to 11% and 6%. All of those were at the Γ point. For five more centres in smaller cells of InGaZnO₄, In₂O₃ and ZnO, three of them at a mean-value point, the higher cutoff and finer grids changed none by over 4%. In narrower gaps the spin reaches further, and the errors are larger: for Se⁺ in Si, in PBEsol, 512 sites on a mesh changed the nearest Si's coupling by about 20%, and a weaker one by over a factor of two. Each PAW file was tested on a few small radicals or free ions, against all-electron X2C in PySCF in the same functional, with the coupling's operator by our own code. Each isotope below has VASP's error in a for the worst test with s-like spin, and for the worst with pure p or d spin, whose a comes from polarisation alone, where there was such a test. Those errors are percentages of the all-electron HSE06 value, and a positive one lies on the side away from zero. With p or d spin, much of r²SCAN's and PBEsol's difference from HSE06 in a is this error in the core's treatment, so b and the atoms' spins compare the functionals more fairly. The field gradients weren't tested in that way. Quadrupole couplings of B, Zn, Ga, Ge and In may be somewhat off. Searching 61 defects again, with three times the random moves, found a lower state at 7 of their 183 stable charges (4%).", "definitions": "Couplings are for H = S·A·I, with the state's whole spin S, and include the sign of the isotope's magnetic moment. The isotropic part a is the contact term. The axial part b is half of the dipolar principal value of largest size, so an axial tensor has a + 2b along its axis and a − b across it. At g = 2, 28.0 MHz splits a line by 1 mT. Vzz is the electric field gradient's principal value of largest size, and η is |Vxx − Vyy|/|Vzz|. In the methods other than HSE06, b and Vzz are from the principal values whose axes lie nearest to HSE06's. An atom's spin is the net spin, in electrons, of all the space that is nearer to it than to any other atom, so a vacancy's is shared among its neighbours. The parts by angular momentum are those within its PAW sphere, which misses much of a diffuse orbital and can take in some of a neighbour's. Places are in Å from the defect's middle. They and the axes are in the Cartesian frame of the primitive cell below. A small v is a vacancy.", "notes": ["The quadrupole coupling of Al may be somewhat too small, through its PAW file."], "structure_in_HSE06": {"in_words": "One Al lies on a 4-fold site of Si, with 4 O at 1.70 to 1.79 Å. One Y lies on an 8-fold site of Hf, with 8 O at 2.17 to 2.40 Å. Those two atoms are 3.92 Å apart.", "atoms_as_element_x_y_z_spin": ["Al 1.80 0.00 0.79 0.00", "Y -1.80 0.00 -0.79 0.00", "O 2.91 0.00 -0.50 0.02", "O 1.61 -1.26 1.91 0.02", "O 1.62 1.27 1.92 0.02", "O 0.45 0.00 -0.40 0.86", "O -3.93 0.00 -0.38 0.00", "O -1.69 2.18 -1.15 0.00", "O -1.68 -2.18 -1.15 0.00", "O -2.97 0.00 -2.78 0.00", "O -1.69 -1.26 1.23 0.01", "O -1.69 1.26 1.23 0.01", "O -0.43 0.00 -2.77 0.00", "Hf 1.58 0.00 3.72 0.00"]}, "spin_on_all_atoms_by_element": {"HSE06": {"Al": -0.01, "Hf": -0.01, "O": 1.02, "Si": 0.0, "Y": 0.0}, "DD-PBE0": {"Al": 0.0, "Hf": -0.01, "O": 1.02, "Si": 0.0, "Y": 0.0}, "r²SCAN": {"Al": -0.01, "Hf": -0.01, "O": 1.03, "Si": 0.0, "Y": -0.01}, "PBEsol": {"Al": -0.01, "Hf": -0.02, "O": 1.03, "Si": 0.0, "Y": 0.0}}, "isotopes": {"²⁷Al": {"I": "5/2", "γ/2π_MHz/T": 11.103, "Q_barn": 0.1466, "natural_abundance_percent": 100.0, "tests_on_radicals": {"with s-like spin": {"all_electron_a_in_HSE06_MHz": 640, "VASP's_error_percent": {"HSE06": -1, "r²SCAN": -5, "PBEsol": 0}}, "with pure p spin": {"all_electron_a_in_HSE06_MHz": -118, "VASP's_error_percent": {"HSE06": 4, "r²SCAN": 11, "PBEsol": -4}}, "VASP's_error_in_b_in_HSE06_percent": 0}}, "⁸⁹Y": {"I": "1/2", "γ/2π_MHz/T": -2.095, "natural_abundance_percent": 100.0, "tests_on_radicals": {"with pure d spin": "none", "with s-like spin": {"all_electron_a_in_HSE06_MHz": -782, "VASP's_error_percent": {"HSE06": 3, "r²SCAN": 4, "PBEsol": 3}}, "VASP's_error_in_b_in_HSE06_percent": 8}}, "¹⁷O": {"I": "5/2", "γ/2π_MHz/T": -5.774, "Q_barn": -0.0256, "natural_abundance_percent": 0.038, "tests_on_radicals": {"with s-like spin": {"all_electron_a_in_HSE06_MHz": -275, "VASP's_error_percent": {"HSE06": 3, "r²SCAN": 15, "PBEsol": 6}}, "with pure p spin": {"all_electron_a_in_HSE06_MHz": -58.8, "VASP's_error_percent": {"HSE06": 5, "r²SCAN": 69, "PBEsol": 19}}, "VASP's_error_in_b_in_HSE06_percent": 2}}, "¹⁷⁷Hf": {"I": "7/2", "γ/2π_MHz/T": 1.728, "Q_barn": 3.37, "natural_abundance_percent": 18.6, "tests_on_radicals": {"with pure d spin": "none", "with s-like spin": {"all_electron_a_in_HSE06_MHz": 511, "VASP's_error_percent": {"HSE06": 10, "r²SCAN": 10, "PBEsol": 12}}, "VASP's_error_in_b_in_HSE06_percent": -7}}, "²⁹Si": {"I": "1/2", "γ/2π_MHz/T": -8.465, "natural_abundance_percent": 4.6832, "tests_on_radicals": {"with s-like spin": {"all_electron_a_in_HSE06_MHz": -416, "VASP's_error_percent": {"HSE06": 1, "r²SCAN": -5, "PBEsol": 2}}, "with pure p spin": {"all_electron_a_in_HSE06_MHz": -145, "VASP's_error_percent": {"HSE06": 3, "r²SCAN": -15, "PBEsol": 8}}, "VASP's_error_in_b_in_HSE06_percent": -1}}}, "about_the_shells": "No symmetry was imposed on the runs. The approximate point group has those of the crystal's operations that keep the nearby atoms within 0.07 Å (0.2 Å in a flexible network, if its bonds match), and the main spins and their couplings within 15%, in HSE06 or on a mesh if one was run. Spins and tensors are averaged over it, since the supercell and its k-point often have less symmetry than the defect. Where they split like nuclei by more than that, the group found is too low. A shell is the nuclei of one element that lie about as far from the defect's middle and whose principal values match within about 5% of the largest, by symmetry or by chance. Its values are their mean, and its place, neighbours and axis are those of one of them. Only the defect's own atoms, those with the most spin and the most strongly coupled are given, and none that lies nearly as close to the defect's image in the next cell. The values are for one frozen structure, whose spin can be gathered on fewer atoms than ESR finds. A real centre that hops or tunnels between like distortions shows their average, and one on another of the host's sites may differ.", "approximate_point_group": "Cs", "shells": [{"nucleus": "²⁷Al", "count": 1, "role": "the defect's own", "place_Å": "1.80 0.00 0.79", "from_the_nearest_atom_with_the_most_spin_Å": 1.79, "neighbours": "4 O at 1.70 to 1.79 Å", "spin_on_each_atom": {"HSE06": -0.005, "DD-PBE0": -0.004, "r²SCAN": -0.008, "PBEsol": -0.006}, "spin_in_its_sphere_in_HSE06": {"s": -0.003, "p": -0.006}, "isotropic_a_MHz": {"HSE06": -23.1, "DD-PBE0": -23.1, "r²SCAN": -24.5, "PBEsol": -20.6}, "axial_b_MHz": {"HSE06": 1.51, "DD-PBE0": 1.51, "r²SCAN": 1.22, "PBEsol": 0.91}, "principal_values_in_HSE06_MHz": [-25.0, -24.2, -20.1], "axis_of_b_in_HSE06": "0.65 0.00 0.76", "quadrupole_coupling_eQVzz/h_MHz": {"HSE06": -13.5, "DD-PBE0": -13.6, "r²SCAN": -12.6, "PBEsol": -12.3}, "η_in_HSE06": 0.93}, {"nucleus": "⁸⁹Y", "count": 1, "role": "the defect's own", "place_Å": "-1.80 0.00 -0.79", "from_the_nearest_atom_with_the_most_spin_Å": 2.28, "neighbours": "8 O at 2.17 to 2.40 Å", "spin_on_each_atom": {"HSE06": -0.004, "DD-PBE0": -0.004, "r²SCAN": -0.005, "PBEsol": -0.004}, "spin_in_its_sphere_in_HSE06": {"s": -0.001, "p": -0.004, "d": -0.006}, "isotropic_a_MHz": {"HSE06": 4.6, "DD-PBE0": 4.65, "r²SCAN": 4.73, "PBEsol": 3.33}, "axial_b_MHz": {"HSE06": 0.23, "DD-PBE0": 0.24, "r²SCAN": 0.22, "PBEsol": 0.1}, "principal_values_in_HSE06_MHz": [5.05, 4.47, 4.28], "axis_of_b_in_HSE06": "0.97 0.00 0.25"}, {"nucleus": "¹⁷O", "count": 1, "role": "the one with the most spin in HSE06", "place_Å": "0.45 0.00 -0.40", "neighbours": "1 Al at 1.79 Å, 1 Hf at 2.26 Å and 1 Y at 2.28 Å", "spin_on_each_atom": {"HSE06": 0.862, "DD-PBE0": 0.875, "r²SCAN": 0.74, "PBEsol": 0.55}, "spin_in_its_sphere_in_HSE06": {"s": 0.012, "p": 0.679}, "isotropic_a_MHz": {"HSE06": -43.6, "DD-PBE0": -45.0, "r²SCAN": -84.5, "PBEsol": -18.1}, "core's_part_of_a_in_HSE06_MHz": 106, "axial_b_MHz": {"HSE06": -127, "DD-PBE0": -129, "r²SCAN": -111, "PBEsol": -79.9}, "principal_values_in_HSE06_MHz": [-298, 84.7, 82.1], "axis_of_b_in_HSE06": "0.00 1.00 0.00", "quadrupole_coupling_eQVzz/h_MHz": {"HSE06": -15.2, "DD-PBE0": -15.5, "r²SCAN": -12.9, "PBEsol": -8.71}, "η_in_HSE06": 0.08}, {"nucleus": "¹⁷O", "count": 2, "place_Å": "1.55 -2.05 -1.82", "from_the_nearest_atom_with_the_most_spin_Å": 2.73, "neighbours": "1 Si at 1.63 Å and 2 Hf at 2.11 to 2.29 Å", "spin_on_each_atom": {"HSE06": 0.033, "DD-PBE0": 0.031, "r²SCAN": 0.042, "PBEsol": 0.046}, "spin_in_its_sphere_in_HSE06": {"s": 0.001, "p": 0.03}, "isotropic_a_MHz": {"HSE06": -6.62, "DD-PBE0": -6.8, "r²SCAN": -7.55, "PBEsol": -3.54}, "core's_part_of_a_in_HSE06_MHz": 4.89, "axial_b_MHz": {"HSE06": -6.19, "DD-PBE0": -5.92, "r²SCAN": -7.5, "PBEsol": -7.57}, "principal_values_in_HSE06_MHz": [-19.0, -0.5, -0.36], "axis_of_b_in_HSE06": "-0.59 0.63 0.51", "quadrupole_coupling_eQVzz/h_MHz": {"HSE06": 2.99, "DD-PBE0": 2.99, "r²SCAN": 2.69, "PBEsol": 2.44}, "η_in_HSE06": 0.85}, {"nucleus": "¹⁷⁷Hf", "count": 1, "place_Å": "1.65 0.00 -2.32", "from_the_nearest_atom_with_the_most_spin_Å": 2.26, "neighbours": "8 O at 2.09 to 2.26 Å", "spin_on_each_atom": {"HSE06": -0.011, "DD-PBE0": -0.011, "r²SCAN": -0.011, "PBEsol": -0.009}, "spin_in_its_sphere_in_HSE06": {"p": -0.001, "d": -0.011}, "isotropic_a_MHz": {"HSE06": -13.4, "DD-PBE0": -13.4, "r²SCAN": -12.7, "PBEsol": -10.2}, "axial_b_MHz": {"HSE06": -0.58, "DD-PBE0": -0.59, "r²SCAN": -0.58, "PBEsol": -0.43}, "principal_values_in_HSE06_MHz": [-14.6, -13.1, -12.5], "axis_of_b_in_HSE06": "-0.59 0.00 0.81"}, {"nucleus": "²⁹Si", "count": 2, "place_Å": "1.58 3.28 -0.75", "from_the_nearest_atom_with_the_most_spin_Å": 3.49, "neighbours": "4 O at 1.62 to 1.63 Å", "spin_on_each_atom": {"HSE06": 0.0, "DD-PBE0": 0.0, "r²SCAN": -0.001, "PBEsol": 0.0}, "isotropic_a_MHz": {"HSE06": 1.21, "DD-PBE0": 1.25, "r²SCAN": 1.73, "PBEsol": 1.87}, "axial_b_MHz": {"HSE06": -0.33, "DD-PBE0": -0.34, "r²SCAN": -0.29, "PBEsol": -0.2}, "principal_values_in_HSE06_MHz": [1.59, 1.5, 0.54], "axis_of_b_in_HSE06": "0.35 0.93 -0.08"}, {"nucleus": "¹⁷⁷Hf", "count": 1, "place_Å": "4.91 0.00 -0.81", "from_the_nearest_atom_with_the_most_spin_Å": 4.47, "neighbours": "8 O at 2.02 to 2.30 Å", "spin_on_each_atom": {"HSE06": -0.001, "DD-PBE0": -0.001, "r²SCAN": -0.001, "PBEsol": -0.001}, "spin_in_its_sphere_in_HSE06": {"d": -0.001}, "isotropic_a_MHz": {"HSE06": -1.47, "DD-PBE0": -1.45, "r²SCAN": -1.85, "PBEsol": -2.25}, "axial_b_MHz": {"HSE06": -0.05, "DD-PBE0": -0.05, "r²SCAN": -0.06, "PBEsol": -0.08}, "principal_values_in_HSE06_MHz": [-1.57, -1.46, -1.39]}, {"nucleus": "¹⁷⁷Hf", "count": 1, "place_Å": "1.58 0.00 3.72", "from_the_nearest_atom_with_the_most_spin_Å": 4.27, "neighbours": "8 O at 2.11 to 2.27 Å", "spin_on_each_atom": {"HSE06": 0.0, "DD-PBE0": 0.0, "r²SCAN": 0.0, "PBEsol": -0.001}, "isotropic_a_MHz": {"HSE06": -1.12, "DD-PBE0": -1.06, "r²SCAN": -1.62, "PBEsol": -2.11}, "axial_b_MHz": {"HSE06": 0.12, "DD-PBE0": 0.11, "r²SCAN": 0.17, "PBEsol": 0.17}, "principal_values_in_HSE06_MHz": [-1.3, -1.19, -0.89], "axis_of_b_in_HSE06": "0.00 1.00 0.00"}], "agreement_between_methods": {"about": "Each is against HSE06. The overlap is 1 − Σ|s − s′|/Σ(|s| + |s′|) over all atoms, and is 1 where their spins are the same. The counts and the mean are over the shells above that have a principal value of 5 MHz or more in HSE06, and the mean is of the changes' sizes, in the principal value whose axis lies nearest to that of HSE06's largest. DD-PBE0 has nearly HSE06's share of exact exchange in this host, so their agreement is little test.", "DD-PBE0": {"overlap_of_the_atoms'_spins": 0.99, "shells_with_the_same_sign_of_a": "5 of 5", "same_strongest_shell": true, "mean_change_in_the_largest_principal_value_percent": 1}, "r²SCAN": {"overlap_of_the_atoms'_spins": 0.87, "shells_with_the_same_sign_of_a": "5 of 5", "same_strongest_shell": true, "mean_change_in_the_largest_principal_value_percent": 7}, "PBEsol": {"overlap_of_the_atoms'_spins": 0.69, "shells_with_the_same_sign_of_a": "5 of 5", "same_strongest_shell": true, "mean_change_in_the_largest_principal_value_percent": 22}}, "host_crystal": {"space_group": "I4_1/amd", "primitive_cell_Å": ["3.2906 3.2906 2.9854", "-3.2906 -3.2906 2.9854", "3.2906 -3.2906 -2.9854"], "supercell_matrix": [[3, 1, 1], [-1, 0, 2], [-2, -3, -2]], "nearest_image_Å": 13.7}, "run_times": ["a rough start in PBEsol or PBEsol+U, an HSE06 relaxation, and the couplings in HSE06 and then in the three other methods, in VASP (180 atoms): 12,239 s on 16 vCPUs (AMD EPYC)."]}